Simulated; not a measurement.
{"formula": "RhIr", "space_group": "P4/mmm", "property": "electric field gradients and quadrupole couplings", "method": {"name": "r²SCAN", "program": "dft", "known_error": "These runs use's own PAW data, which differ from the ground state's."}, "notes": ["The gradients are for atoms at rest. Vzz is the tensor's principal value of largest size. A coupling is the size of eQVzz/h, for the isotope's tabulated quadrupole moment Q (Stone, IAEA, INDC(NDS)-0833, 2021).", "Spin–orbit coupling is left out, which can move the gradients at and beside Ir. In our tests it moved some heavy elements' by next to nothing, and Bi's in Bi₂Se₃ by over half."], "caution": "Some of these results are doubtful; see the notes after them.", "structure": {"cell": {"a": 2.699, "c": 3.829}, "sites": [["Rh", "1a", 0, 0, 0], ["Ir", "1d", 0.5, 0.5, 0.5]], "relaxed_in": "r²SCAN", "starting_structure": "a calculated one from the Alexandria database"}, "values": {"sites": {"Rh": {"Vzz_1e21_V_per_m2": -0.5, "asymmetry": 0.0}, "Ir": {"Vzz_1e21_V_per_m2": 1.75, "asymmetry": 0.0, "Vzz_axis": "along c", "isotope": "191Ir", "quadrupole_coupling_size_MHz": 34.5, "highest_NQR_line_MHz": 17.2}}}, "ground_state": {"method": "r²SCAN", "program": "dft", "energy_above_hull_meV_per_atom": 14, "magnetic_order": "none"}, "notes_on_the_results": {"notes": ["By Löwdin's projections in the DFT code, Ir's d orbitals hold 7.84 electrons, and dxy + dx²−y² − (dxz + dyz)/2 − dz² is −0.03, with z along the axis of Vzz. These counts move charge from anions to cations, so they compare only between sites with like neighbours, and to about 0.03 electron. A positive imbalance makes Vzz more positive, but uneven p orbitals, which aren't counted, often outweigh it.", "The gradient at Ir is less sure than the known error says.", "At Rh, a coarser mesh of k-points may change the gradient by up to a quarter, or by 0.04 × 10²¹ V/m² where it is small.", "The remaining notes are on the crystal's structure and ground state.", "Another structure of this formula, one from the Materials Project in space group R-3m, lies 11 meV per atom below the crystal."]}, "run_times": {"this_property": ["r²SCAN single point with electric field gradients (2 atoms, 35,322 k-points): 53 s on 4 vCPUs (Intel Xeon).", "r²SCAN single point with electric field gradients on a coarser k-mesh as a check (2 atoms, 13,230 k-points): 17 s on 4 vCPUs (Intel Xeon).", "r²SCAN single point (2 atoms, 6,936 k-points): 14 s on 4 vCPUs (Intel Xeon).", "Together these used 5.6 vCPU-minutes."]}}